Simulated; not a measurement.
{"formula": "GaSi23", "space_group": "Pm-3n", "property": "relaxed structure and formation energy", "method": {"name": "r²SCAN", "program": "dft", "known_error": "On alloys and other crystals with few anions or none in our tests, it missed measured formation enthalpies by 0.05 eV per atom and volumes by 1.5% on average. Its competing phases and elements may have used one too. Put on one zero, their energies agreed within 0.13 meV per atom in nine of ten, but about one magnetic run in fifty ended in another state."}, "notes": ["A learned potential took the relaxation's first steps, and DFT finished it. No distortion of lower symmetry was looked for, except any that an order of spins or orbitals brings, so the crystal may be unstable against one.", "The hull is built from a list of measured and predicted phases of these elements, in the same method. Most of those were relaxed by a learned potential and then loosely by DFT, which in a few left the potential's cell as it was.", "The states at the Fermi level are averaged over about 0.1 eV.", "A label such as Si1 counts that element's sites, in the structure's order.", "The formation energy is relative to α-Ga and diamond Si.", "Our list of phases has no other structure of this formula, so none was compared."], "structure": {"cell": {"a": 10.19}, "sites": [["Ga", "2a", 0, 0, 0], ["Si", "6c", 0.25, 0, 0.5], ["Si", "16i", 0.1833, 0.1833, 0.1833], ["Si", "24k", 0, 0.3081, 0.1171]], "relaxed_in": "r²SCAN", "before_relaxation": {"source": "a calculated one from the Alexandria database", "space_group": "Pm-3n", "cell": {"a": 10.225}, "sites": [["Ga", "2a", 0, 0, 0], ["Si", "6c", 0.25, 0, 0.5], ["Si", "16i", 0.1833, 0.1833, 0.1833], ["Si", "24k", 0, 0.308, 0.117]]}}, "values": {"formation_energy_eV_per_atom": 0.132, "energy_above_hull_meV_per_atom": 132, "cohesive_energy_eV_per_atom": 4.46, "band_gap_eV": 0.0, "states_at_fermi_level_per_eV_per_atom": 0.18, "unenhanced_sommerfeld_coefficient_mJ_per_K2_per_mol_of_atoms": 0.43, "density_g_per_cm3": 2.25, "volume_Å3_per_atom": 22.05, "magnetic_order": "none", "dimensions_of_bonding": 3, "is_polar": false, "nearest_neighbours_Å": {"Si–Si": 2.35, "Ga–Si": 3.24}, "neighbours": {"Ga": "8 Si at 3.24 Å", "Si1": "4 Si at 2.38 Å [tetrahedron]", "Si2": "4 Si (1 at 2.35 and 3 at 2.36 Å) [tetrahedron]", "Si3": "4 Si (2 at 2.36, 1 at 2.38 and 1 at 2.39 Å) [tetrahedron, angles 105 to 125°]"}, "lowest_mixture_of_other_formulas": [{"formula": "Si", "share_of_atoms": 0.958}, {"formula": "Ga", "share_of_atoms": 0.042}], "energy_above_that_mixture_meV_per_atom": 132}, "notes_on_the_results": {"notes": ["No lower state came from starting with parallel or opposed spins.", "Its Fermi level lies about 0.3 eV above a gap of about 0.9 eV, with 2 electrons between them for every 48 atoms."]}, "run_times": {"relaxation_and_ground_state": ["The learned potential PET-MAD, first guess at the structure, which DFT may not use (48 atoms): 7 s on 4 vCPUs (AMD EPYC).", "r²SCAN single point, 6 runs: from 7 s (48 atoms, 32 k-points, light settings) to 40 s (96 atoms, 16 k-points, spin-polarised, light settings) on 16 vCPUs (AMD EPYC), summing to 94 s.", "r²SCAN relaxation, 2 runs (48 atoms): 13 s (5×5×5 k-mesh, 2 steps) and 19 s (54 k-points, 5 steps) on 16 vCPUs (AMD EPYC).", "r²SCAN single point with band energies (48 atoms, 54 k-points, bands at 19 k-points): 17 s on 16 vCPUs (AMD EPYC).", "Together these used 39 vCPU-minutes."]}}